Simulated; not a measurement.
{"material": "amorphous SiO₂/largely crystalline HfO₂ with an oxide layer of 75% Ba and 25% Ga", "family": "dipole layers between amorphous silica and largely crystalline hafnia", "design": {"dopant": "Ba", "codopant": "Ga", "share": 25}, "added_cations_1e14_per_cm2": {"Ba": 5.44, "Ga": 1.81}, "method": "Learned potentials made this structure. NEP89 quenched the two films, and PET-MAD relaxed them, and then, with every mass set to 25 u, melted the middle of the stack at 5000 K, held it at 3200 K for 4.5 ps, cooled it to 1400 K in 9 ps and then to 100 K, and relaxed it. r²SCAN at 500 eV (PAW, Γ point, dipole correction) then relaxed it for up to 12 steps, towards 0.12 eV/Å. Atoms tagged 0 stayed where the potentials put them, and those tagged 2 moved as one body. The undoped stacks' and crystalline oxides' values were calculated beforehand in the DFT code, with the same PAW files. A threshold shift is the vacuum step of a blank, which is the same stack with a layer of HfO₂, less this stack's.", "check_against_measurements": "This method missed its check: for six elements, differences between mean shifts were 0.32 V off, where 0.25 was allowed and predicting no change gives 0.44. That supports a large change's direction, and not its size. The other quantities are unchecked. No measured shift was compared for Ba. No measured shift was compared for Ga.", "limits": "There is no silicon channel, gate metal or fixed charge, and the layer was put at the interface by hand. The potentials have no explicit long-range electrostatics. PET-MAD's energies favour large dipoles more than r²SCAN's do, so it probably exaggerates differences between layers. The slab's free faces can set its gap. The melt's height is fixed by an assumed volume for each oxide, which the added thickness mostly repeats.", "note": "This is one small glass. Its step scatters from glass to glass by 0.6 to 1.2 V, depending on the layer, so only the mean of many is a prediction. A state's shares are as the DFT code divides it among the atoms, and another division would give other shares.", "zero_of_the_shifts": "The blank only adds HfO₂ to HfO₂, which should shift nothing, yet its vacuum step lies 0.26 ± 0.05 V from that of the stack with no layer, for an unknown cause. So the zero of these shifts is unsure by about that much, and those from the blank were mostly more negative than the measured ones.", "threshold_shift_of_all_cells_V": {"mean": -0.986, "standard_error": 0.088, "cells": 128, "mean_from_the_stack_with_no_layer": -0.721}, "r2SCAN": {"vacuum_step_hafnia_less_silica_eV": 0.538, "slab_gap_eV": 3.037, "highest_filled_state_shares": {"O": 0.95, "Si": 0.0, "Hf": 0.05, "Ba": 0.0, "Ga": 0.0}, "lowest_empty_state_shares": {"O": 0.65, "Si": 0.2, "Hf": 0.01, "Ba": 0.14, "Ga": 0.01}, "threshold_shift_V": -1.629, "largest_force_left_eV_per_angstrom": 0.055, "dopants": {"Ba": {"effective_coordination_number": 4.88, "oxygen_bond_angstrom": 2.668, "share_of_its_oxygens_on_Si": 0.41, "share_of_its_oxygens_on_Hf": 0.55}, "Ga": {"effective_coordination_number": 3.62, "oxygen_bond_angstrom": 1.831, "share_of_its_oxygens_on_Si": 0.29, "share_of_its_oxygens_on_Hf": 0.57}}, "Si_O_Si_bridges": 45, "oxygens_on_one_Si": 6, "O_O_bonds": 0}, "structure_from_the_learned_potentials": {"cell_angstrom": [10.5, 10.5, 30.0], "elements": "O O O Si O O Si Si O O O O O O Si O O Si Si O O O Si O O Si Si Si Si O O O Si Si O O O O O O O O O Si O Si O O O O O O Si Si Si O Si O Si O Si O O Si O Si Si O O O O O O O Hf Hf O O O Hf O O O Hf O Hf Hf O O O O Hf O Hf O O Hf O Hf O Hf O O Hf O Hf O O O O O O Hf O O O O Hf Hf Hf O O O O O Hf O Hf O O O Hf Hf Hf O O Hf O Hf O O O O O O Ba Ba Ga O Ba O Ba Ba O O O O Ba O Ga O", "tags": "01010100010011000111100111110000001010000111001100110011100000001111001121211112211112222111111121111222212212222111221122211112121121122122112111111111111111111", "positions_angstrom": [[1.491, 1.993, 9.024], [2.323, 4.239, 10.437], [9.067, 2.102, 5.518], [4.828, 9.109, 13.16], [9.126, 8.83, 7.676], [3.187, 5.674, 12.533], [10.117, 4.784, 8.4], [3.852, 3.66, 6.687], [1.049, 8.034, 7.743], [5.513, 8.246, 10.248], [8.272, 7.332, 5.676], [5.706, 0.946, 8.245], [7.542, 2.045, 10.039], [0.218, 10.158, 9.154], [5.2, 6.271, 7.302], [8.322, 10.027, 5.481], [3.523, 3.583, 8.248], [0.79, 0.876, 10.026], [2.255, 4.497, 12.064], [0.651, 4.535, 12.454], [8.121, 8.426, 11.637], [2.605, 4.09, 5.775], [10.39, 8.672, 8.679], [1.767, 0.071, 11.088], [9.327, 6.286, 12.017], [8.612, 2.053, 11.307], [6.723, 9.13, 11.021], [9.827, 4.784, 11.57], [1.323, 4.971, 6.15], [8.034, 4.657, 5.872], [4.728, 7.453, 6.296], [4.507, 6.543, 8.749], [7.152, 0.854, 8.996], [3.943, 8.838, 6.592], [2.805, 8.11, 10.452], [4.949, 4.838, 6.598], [10.106, 4.786, 9.986], [9.481, 3.463, 7.696], [6.614, 1.457, 5.8], [8.233, 0.871, 7.778], [0.058, 4.29, 5.41], [7.306, 9.987, 9.809], [2.694, 3.073, 12.766], [4.081, 8.009, 9.434], [1.112, 4.947, 7.778], [1.286, 8.006, 6.13], [10.118, 1.706, 10.753], [3.772, 2.132, 10.553], [4.82, 10.1, 6.165], [6.773, 6.34, 7.563], [8.678, 3.668, 11.832], [9.994, 7.675, 9.861], [9.26, 3.594, 6.079], [5.319, 1.043, 6.655], [2.772, 2.952, 9.538], [5.394, 7.604, 13.103], [4.093, 2.366, 12.182], [9.29, 6.03, 7.761], [9.034, 8.709, 6.052], [0.013, 8.662, 5.402], [8.076, 6.075, 6.679], [2.578, 8.879, 5.742], [1.52, 6.485, 5.653], [8.101, 0.973, 6.155], [5.907, 9.899, 12.172], [2.07, 9.048, 11.616], [9.639, 7.774, 11.413], [0.531, 8.437, 12.061], [3.565, 8.89, 8.171], [4.25, 2.17, 6.259], [4.217, 1.051, 13.088], [8.227, 1.136, 12.51], [6.814, 5.342, 23.892], [0.149, 7.369, 20.82], [4.102, 5.579, 23.991], [4.304, 10.288, 19.505], [4.508, 2.388, 15.675], [3.038, 9.187, 21.849], [2.323, 2.478, 17.548], [4.218, 1.677, 24.031], [8.126, 0.228, 24.033], [4.368, 2.008, 18.942], [2.452, 6.472, 20.913], [8.442, 7.414, 20.366], [2.28, 9.928, 18.557], [6.883, 7.27, 23.205], [1.32, 3.535, 22.422], [5.18, 7.292, 24.424], [10.4, 3.46, 24.011], [1.617, 3.692, 20.365], [2.84, 0.877, 20.632], [4.119, 3.446, 17.417], [4.944, 9.702, 14.735], [1.769, 9.548, 16.684], [8.257, 1.22, 21.63], [6.212, 3.336, 17.645], [9.476, 9.05, 23.826], [6.689, 7.664, 16.147], [4.572, 6.386, 20.149], [9.161, 5.862, 19.38], [1.779, 1.934, 19.331], [7.942, 8.028, 24.598], [8.229, 6.152, 22.06], [9.092, 5.079, 23.585], [5.609, 1.926, 22.598], [9.35, 0.278, 20.175], [2.632, 2.086, 22.949], [4.812, 5.366, 22.176], [8.721, 9.136, 19.326], [2.248, 4.992, 23.428], [2.897, 10.469, 24.19], [8.401, 8.983, 22.116], [6.304, 3.848, 22.443], [2.336, 7.797, 16.022], [6.723, 3.699, 20.567], [4.25, 5.148, 18.685], [10.175, 6.739, 24.071], [4.091, 8.906, 23.661], [6.351, 2.224, 19.328], [9.068, 0.8, 17.072], [4.549, 3.627, 24.506], [5.41, 10.487, 24.151], [7.937, 3.266, 23.49], [10.475, 1.249, 18.726], [3.957, 8.226, 19.599], [0.622, 5.548, 19.8], [9.234, 2.381, 15.999], [9.303, 1.771, 23.368], [0.57, 4.679, 17.993], [0.124, 0.322, 23.978], [7.563, 10.468, 16.029], [1.374, 6.09, 16.783], [6.746, 0.086, 22.525], [1.862, 8.444, 20.112], [0.618, 10.005, 20.67], [2.795, 7.32, 23.887], [1.605, 0.19, 22.458], [5.015, 10.089, 17.647], [1.212, 6.797, 22.679], [5.717, 8.741, 22.258], [0.24, 1.811, 21.824], [0.02, 5.069, 21.949], [0.754, 8.766, 22.794], [5.963, 0.376, 20.444], [10.335, 9.796, 16.466], [8.462, 4.775, 17.29], [8.858, 8.17, 14.924], [6.144, 9.349, 16.474], [5.366, 3.313, 12.385], [4.492, 6.552, 15.197], [6.487, 6.939, 20.142], [1.225, 2.916, 15.226], [5.511, 5.572, 11.414], [10.221, 6.154, 15.757], [1.344, 7.158, 18.538], [8.011, 1.287, 18.733], [3.192, 9.094, 12.787], [6.936, 2.08, 14.342], [2.855, 4.82, 16.196], [3.948, 0.852, 14.899], [2.273, 0.428, 15.397]]}, "structure_after_r2SCAN": {"cell_angstrom": [10.5, 10.5, 30.0], "elements": "O O O Si O O Si Si O O O O O O Si O O Si Si O O O Si O O Si Si Si Si O O O Si Si O O O O O O O O O Si O Si O O O O O O Si Si Si O Si O Si O Si O O Si O Si Si O O O O O O O Hf Hf O O O Hf O O O Hf O Hf Hf O O O O Hf O Hf O O Hf O Hf O Hf O O Hf O Hf O O O O O O Hf O O O O Hf Hf Hf O O O O O Hf O Hf O O O Hf Hf Hf O O Hf O Hf O O O O O O Ba Ba Ga O Ba O Ba Ba O O O O Ba O Ga O", "tags": "01010100010011000111100111110000001010000111001100110011100000001111001121211112211112222111111121111222212212222111221122211112121121122122112111111111111111111", "positions_angstrom": [[1.491, 1.993, 9.024], [2.281, 4.231, 10.417], [9.067, 2.102, 5.518], [4.701, 8.775, 13.183], [9.126, 8.83, 7.676], [3.081, 5.512, 12.586], [10.117, 4.784, 8.4], [3.852, 3.66, 6.687], [1.049, 8.034, 7.743], [5.407, 8.245, 10.299], [8.272, 7.332, 5.676], [5.706, 0.946, 8.245], [7.551, 2.048, 10.016], [0.198, 10.175, 9.116], [5.2, 6.271, 7.302], [8.322, 10.027, 5.481], [3.523, 3.583, 8.248], [0.779, 0.866, 10.028], [2.128, 4.378, 12.058], [0.543, 4.512, 12.431], [8.058, 8.407, 11.606], [2.605, 4.09, 5.775], [10.39, 8.672, 8.679], [1.739, -0.005, 11.059], [9.222, 6.268, 11.962], [8.578, 2.039, 11.323], [6.645, 9.093, 11.059], [9.735, 4.777, 11.55], [1.323, 4.971, 6.15], [8.034, 4.657, 5.872], [4.728, 7.453, 6.296], [4.507, 6.543, 8.749], [7.152, 0.854, 8.996], [3.943, 8.838, 6.592], [2.673, 8.023, 10.343], [4.949, 4.838, 6.598], [10.07, 4.78, 9.975], [9.481, 3.463, 7.696], [6.614, 1.457, 5.8], [8.233, 0.871, 7.778], [0.058, 4.29, 5.41], [7.185, 10.009, 9.864], [2.456, 2.892, 12.646], [4.021, 7.98, 9.433], [1.112, 4.947, 7.778], [1.286, 8.006, 6.13], [10.105, 1.673, 10.786], [3.737, 2.098, 10.498], [4.82, 10.1, 6.165], [6.773, 6.34, 7.563], [8.604, 3.656, 11.785], [9.937, 7.68, 9.84], [9.26, 3.594, 6.079], [5.319, 1.043, 6.655], [2.751, 2.952, 9.525], [5.325, 7.303, 13.182], [3.886, 2.205, 12.166], [9.29, 6.03, 7.761], [9.034, 8.709, 6.052], [0.013, 8.662, 5.402], [8.076, 6.075, 6.679], [2.578, 8.879, 5.742], [1.52, 6.485, 5.653], [8.101, 0.973, 6.155], [5.855, 9.667, 12.342], [1.983, 8.944, 11.552], [9.566, 7.758, 11.395], [0.464, 8.386, 12.016], [3.565, 8.89, 8.171], [4.25, 2.17, 6.259], [3.919, 0.798, 12.913], [8.159, 1.129, 12.516], [5.776, 4.665, 23.696], [-0.847, 6.708, 20.618], [3.064, 4.902, 23.796], [3.34, 9.595, 19.387], [3.723, 1.991, 15.431], [2.009, 8.503, 21.63], [1.435, 1.834, 17.222], [3.18, 1.0, 23.836], [7.088, -0.449, 23.838], [3.37, 1.423, 18.76], [1.446, 5.812, 20.707], [7.465, 6.771, 20.184], [1.392, 9.386, 18.33], [5.845, 6.593, 23.01], [0.282, 2.858, 22.227], [4.142, 6.615, 24.229], [9.362, 2.783, 23.815], [0.646, 3.011, 20.16], [1.921, 0.227, 20.467], [3.221, 2.873, 17.213], [4.548, 9.421, 14.685], [1.084, 9.1, 16.4], [7.233, 0.549, 21.449], [5.298, 2.715, 17.484], [8.438, 8.373, 23.631], [5.894, 7.128, 16.174], [3.583, 5.743, 19.986], [8.191, 5.215, 19.175], [0.997, 1.307, 19.09], [6.904, 7.351, 24.403], [7.191, 5.476, 21.865], [8.054, 4.402, 23.39], [4.571, 1.249, 22.403], [8.389, -0.316, 20.015], [1.594, 1.409, 22.754], [3.774, 4.69, 21.981], [7.763, 8.52, 19.166], [1.21, 4.315, 23.233], [1.858, 9.792, 23.995], [7.363, 8.306, 21.921], [5.266, 3.171, 22.248], [1.474, 7.273, 15.855], [5.718, 3.003, 20.383], [3.304, 4.556, 18.481], [9.137, 6.062, 23.876], [3.053, 8.229, 23.465], [5.4, 1.553, 19.125], [8.395, 0.305, 16.971], [3.511, 2.95, 24.31], [4.372, 9.81, 23.956], [6.899, 2.59, 23.294], [9.636, 0.661, 18.612], [2.971, 7.568, 19.383], [-0.343, 4.888, 19.591], [8.478, 1.871, 15.874], [8.265, 1.094, 23.172], [-0.328, 4.076, 17.746], [-0.914, -0.355, 23.783], [6.894, 9.877, 16.02], [0.483, 5.515, 16.588], [5.708, -0.59, 22.33], [0.858, 7.794, 19.904], [-0.355, 9.341, 20.456], [1.757, 6.643, 23.691], [0.567, -0.487, 22.262], [4.141, 9.532, 17.516], [0.174, 6.12, 22.484], [4.678, 8.064, 22.062], [-0.801, 1.123, 21.635], [-1.002, 4.392, 21.73], [-0.284, 8.089, 22.599], [5.01, -0.27, 20.244], [9.67, 9.39, 16.185], [7.553, 4.173, 17.087], [8.038, 7.636, 14.884], [5.453, 8.84, 16.528], [5.152, 3.131, 12.493], [3.695, 6.148, 15.14], [5.493, 6.305, 19.988], [0.445, 2.344, 14.935], [5.383, 5.383, 11.477], [9.357, 5.579, 15.518], [0.373, 6.526, 18.344], [7.152, 0.718, 18.562], [3.12, 8.793, 12.677], [6.38, 1.445, 14.28], [1.999, 4.302, 15.971], [3.331, 0.429, 14.655], [1.672, -0.157, 14.973]]}, "run_times": ["melt and quench of 2 cells with the learned potential PET-MAD, 64 runs (161 atoms): 2,061 to 5,702 s each on 4 vCPUs (AMD EPYC, Intel Xeon).", "r²SCAN relaxation, 128 runs (161 atoms): 118 to 1,322 s each on 16 vCPUs (AMD EPYC, Intel Xeon).", "HSE06 single point, 4 runs (161 atoms): 533 to 965 s each on 16 vCPUs (AMD EPYC, Intel Xeon)."]}